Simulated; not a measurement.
{"formula": "Na3Cr2TiS6", "space_group": "C2/m", "property": "magnetic ordering temperature, exchange couplings and magnons", "method": {"name": "r²SCAN fit to collinear orders' energies, with a classical Monte Carlo", "program": "The DFT code and UppASD 6.0.2", "known_error": "On insulators in our tests, it came within a quarter of the measured ordering temperature for 8 of 17, and was mostly too high."}, "notes": ["These values belong to the calculated collinear order, which may well not be the real one, and another order would have others.", "The couplings are from the energies of collinear orders, with the relaxed crystal held. 22 runs were made, in cells of up to 24 atoms. The k-meshes have 48 to 100 points.", "The Curie–Weiss temperature is much rougher than an ordering temperature, and can have the wrong sign where couplings compete.", "A coupling's neighbours are the number of such pairs that an atom of its first site has, on average.", "For Cr, Mn, Fe and Ni, r²SCAN's couplings are about 1.2 to 2.2 times too strong (judging by Alaei et al., arXiv:2504.15764). Classical spins order too low, which partly hides that in the temperature.", "The remaining notes are on the crystal's structure and ground state.", "r²SCAN can choose the wrong magnetic order, or give one to a crystal that really has none."], "caution": "Some of these results are doubtful; see the notes after them.", "structure": {"cell": {"a": 6.204, "b": 10.771, "c": 6.825, "beta": 107.57}, "sites": [["Na", "2a", 0, 0, 0], ["Na", "4g", 0, 0.335, 0], ["Cr", "4h", 0, 0.1681, 0.5], ["Ti", "2d", 0, 0.5, 0.5], ["S", "4i", 0.2277, 0, 0.7039], ["S", "8j", 0.2396, 0.3289, 0.7053]], "relaxed_in": "r²SCAN", "starting_structure": "a calculated one from the Alexandria database"}, "values": {"neel_temperature_K": 53, "mean_field_temperature_K": 102, "curie_weiss_temperature_K": 55, "model_keeps_the_order": true, "magnon_bandwidth_meV": 39, "mean_spins_with_what_they_induce_μB": {"Cr": 3.0, "Ti": 1.0}, "chief_couplings": [{"pair": "Cr–Cr", "distance_Å": 3.57, "neighbours": 2, "spins": "parallel", "J_meV": 8.3}, {"pair": "Cr–Cr", "distance_Å": 3.62, "neighbours": 1, "spins": "parallel", "J_meV": 5.2}, {"pair": "Cr–Cr", "distance_Å": 6.21, "neighbours": 4, "spins": "parallel", "J_meV": -0.8}, {"pair": "Cr–Cr", "distance_Å": 7.15, "neighbours": 1, "spins": "parallel", "J_meV": 2.6}, {"pair": "Cr–Ti", "distance_Å": 3.57, "neighbours": 1, "spins": "opposed", "J_meV": -3.3}, {"pair": "Cr–Ti", "distance_Å": 7.16, "neighbours": 2, "spins": "opposed", "J_meV": -2.8}, {"pair": "Ti–Ti", "distance_Å": 6.2, "neighbours": 2, "spins": "parallel", "J_meV": -2.8}]}, "ground_state": {"method": "r²SCAN", "program": "dft", "energy_above_hull_meV_per_atom": 17, "magnetic_order": "antiferromagnetic", "kind_of_order_is_decided_in_this_method": false}, "notes_on_the_results": {"notes": ["They are fitted to E = −Σ J e·e over pairs of unit vectors, so a positive J favours parallel spins. There are 14 couplings, out to 7.2 Å, which take in those of longer bonds. Of the couplings, 7 are too small to tell from none, and taken as none. The fit misses the energies by 0.79 meV per spin, where those energies span 23 meV per spin. So large a misfit could hide weak couplings that matter, so the results are rough.", "All of one atom's couplings add up to: Cr +30.5, Ti +12.4 meV. In such a sum each counts as positive where it favours this order. In the model, parallel spins lie 12 meV per spin above this order, with the structure held.", "In the model this order is stable against every small turn, so no spiral, canting or other order lies lower.", "In one direction its order has next to no stiffness, since its layers or chains are hardly coupled or since couplings cancel, and a lone layer or chain of such spins never quite orders. So the Monte Carlo's figure is only an estimate: the temperature at which the order spreads across the finite sample that was simulated, or across one of its layers. Whether and where the real crystal orders would depend on its anisotropy and on quantum fluctuations, which are left out.", "The magnons are from linear spin-wave theory without anisotropy, and a softer mode lies below the long waves, so no speed is given for them.", "With the same couplings, quantum spins that all had one S would have mean-field and Curie–Weiss temperatures (S + 1)/S times as large as these classical ones. But the model's moments differ in size, and if the real spins do too, no such factor holds.", "The remaining notes are on the crystal's structure and ground state.", "The magnetic order is undecided, since the lowest states are too close to rank with confidence.", "The gap depends on the order: in r²SCAN and on the same k-points, another state, with a net moment of 5.0 μB per formula unit, has a gap that is 0.14 eV narrower.", "Without a U, the gap in r²SCAN of a compound with moments on an open d shell can be several times too narrow."]}, "run_times": {"this_property": ["r²SCAN single point, 19 runs (24 atoms, spin-polarised): from 16 s to 2.1 min (both of those: 48 k-points) on 16 vCPUs (Intel Xeon), summing to 14 min.", "r²SCAN single point, 3 runs (12 atoms, 100 k-points, spin-polarised): 35 to 61 s each on 4 vCPUs (Intel Xeon), summing to 2.3 min.", "UppASD, classical Heisenberg Monte Carlo temperature scan with the model's ground state and spin waves (6 spins and 30 couplings per cell, supercells of some thousands of spins): 29 s on 16 vCPUs (Intel Xeon).", "Together these used 4.0 vCPU-hours."]}}